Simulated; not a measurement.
{"formula": "CuSeO4", "space_group": "C2/c", "property": "lattice thermal conductivity", "of": {"temperature_K": 300}, "method": {"name": "the phonons' Boltzmann equation with three-phonon, four-phonon and isotope scattering but none by spins, and wave-like tunnelling between branches, on forces from r²SCAN", "program": "The DFT code, phono3py 4.13 and FourPhonon 1.3, with our own scripts for the force constants", "known_error": "In our test of r²SCAN near 300 K on 44 crystals that are bonded in three dimensions, it lay typically 13% above single crystals' measured values and 50% above polycrystals', and one in ten was off by a factor of 2. None of those was a metal or a magnet, or held hydrogen."}, "notes": ["The crystal is taken as perfectly ordered, and any mixing of its elements on one kind of site, as in a solid solution, would usually lower the conductivity, and greatly if their masses differ widely.", "The conductivity is a mean over directions, for the perfect lattice as it is at 0 K, whether or not that survives to this temperature.", "The force constants were fitted to the forces in 118 randomly displaced supercells, with Born charges found by perturbation theory with PBEsol+U, on the crystal as relaxed in that, with a U of 7 eV on Cu.", "The forces are those of the ferromagnetic state that was calculated, at 0 K. Heat that the spins carry is left out, and so is their scattering of phonons. That scattering would lower the lattice's part, above all where the spins are disordered. In our test at 300 K, MnF₂, MnO and MnTe, and NiO and Fe₂O₃ with a U, came out at 0.7 to 1.4 times their measured conductivities, but Cr₂O₃ at 3.4 times.", "The strongest bonds set the cubic forces' share, which says little of a loosely held atom.", "The carriers' medians are weighted by the heat that each mode carries, and that of the free path needn't be the product of the other two. These medians follow whichever modes still carry the heat, so more scattering can raise them.", "The carriers' speed along a direction is only its part that way, and the figures that name no direction are of the mean.", "Branches are counted from the lowest at each wavevector.", "The phonons' mesh has 630 wavevectors, and a listed mode's share of the heat is that of all its equivalent wavevectors together. The modes nearest Γ also stand for the longer waves that the mesh misses, so their shares, and those of the lowest frequencies, depend on the mesh. The four-phonon rates are sampled at random, so the lifetime and share of a mode that is scattered mostly that way can be far off.", "Tunnelling between branches is in the conductivity, and is left out of the shares of the heat and of the medians.", "An element's sites are numbered in the order in which the structure lists them.", "The heat capacity and the diffusivity too are the vibrations' alone.", "Wavevectors q are in the reciprocal axes of the conventional cell.", "The remaining notes are on the crystal's structure and ground state.", "r²SCAN binds monovalent Cu in oxides too weakly against divalent Cu and the metal, by about 0.1 eV for each Cu atom in our test against measurement. So it makes Cu₂O unstable against CuO and Cu, though the real one is stable.", "r²SCAN can choose the wrong magnetic order, or give one to a crystal that really has none."], "caution": "The crystal's structure or ground state is in some doubt; see the notes after the results.", "values": {"conductivity_W_per_m_K": 5.4, "conductivity_by_axis_W_per_m_K": {"a": 8.2, "b": 2.6, "c": 5.8}, "principal_conductivities_W_per_m_K": [2.6, 5.2, 8.4], "isotopically_pure_conductivity_W_per_m_K": 5.5, "conductivity_in_100_nm_grains_W_per_m_K": 3.8, "conductivity_by_axis_within_one_100_nm_grain_W_per_m_K": {"a": 5.6, "b": 1.8, "c": 4.3}, "frequency_below_which_heat_is_carried_in_100_nm_grains_cm-1": {"50%": 63, "90%": 224}, "percent_of_heat_by_the_lowest_three_branches_in_100_nm_grains": 59, "lattice_thermal_diffusivity_mm2_per_s": 2.6, "isochoric_heat_capacity_MJ_per_m3_K": 2.11, "heat_carriers": {"median_free_path_nm": 32, "median_speed_km_per_s": 2.6, "median_lifetime_ps": 11, "percent_of_heat_capacity_that_carries_half_the_heat": 1.4}, "heat_carriers_along_the_best_direction": {"median_speed_km_per_s": 2.4, "median_lifetime_ps": 12, "percent_of_heat_capacity_that_carries_half_the_heat": 0.74}, "heat_carriers_along_the_worst_direction": {"median_speed_km_per_s": 1.5, "median_lifetime_ps": 14, "percent_of_heat_capacity_that_carries_half_the_heat": 0.53}, "frequency_below_which_heat_is_carried_cm-1": {"50%": 49, "90%": 184}, "percent_of_heat_by_frequency_cm-1": {"0 to 25": 17, "25 to 50": 34, "50 to 75": 17, "75 to 100": 7, "100 to 125": 7, "125 to 150": 5, "150 to 175": 3, "175 to 200": 2, "200 to 225": 2, "225 to 250": 2, "over 250": 5}, "percent_of_heat_by_branch": {"1": 21, "2": 23, "3": 26, "4": 3, "5": 5, "6": 4, "7 to 36": 18}, "modes_that_carry_the_most_heat": [{"branch": 3, "at": "q = (0, 1/9, 1/7)", "equivalent_wavevectors": 4, "frequency_cm-1": 28, "speed_km_per_s": 4.3, "lifetime_ps": 37, "percent_of_heat": 3.0}, {"branch": 3, "at": "q = (0, 0, 1/7)", "equivalent_wavevectors": 2, "frequency_cm-1": 25, "speed_km_per_s": 4.8, "lifetime_ps": 53, "percent_of_heat": 2.8}, {"branch": 3, "at": "q = (1/5, 0, 0)", "equivalent_wavevectors": 2, "frequency_cm-1": 37, "speed_km_per_s": 4.4, "lifetime_ps": 35, "percent_of_heat": 2.3}, {"branch": 2, "at": "q = (1/5, 1/9, 0)", "equivalent_wavevectors": 4, "frequency_cm-1": 30, "speed_km_per_s": 3.5, "lifetime_ps": 33, "percent_of_heat": 2.1}, {"branch": 1, "at": "q = (1/5, 1/9, 0)", "equivalent_wavevectors": 4, "frequency_cm-1": 16, "speed_km_per_s": 2.7, "lifetime_ps": 43, "percent_of_heat": 1.6}, {"branch": 2, "at": "q = (0, 1/9, 1/7)", "equivalent_wavevectors": 4, "frequency_cm-1": 27, "speed_km_per_s": 3.3, "lifetime_ps": 33, "percent_of_heat": 1.5}, {"branch": 2, "at": "q = (0, 0, 1/7)", "equivalent_wavevectors": 2, "frequency_cm-1": 16, "speed_km_per_s": 2.8, "lifetime_ps": 81, "percent_of_heat": 1.5}, {"branch": 2, "at": "q = (1/5, 0, 0)", "equivalent_wavevectors": 2, "frequency_cm-1": 25, "speed_km_per_s": 3.0, "lifetime_ps": 47, "percent_of_heat": 1.4}], "heat_capacity_weighted_anharmonic_linewidth_percent_of_frequency": 2.4, "cubic_forces_at_classical_thermal_displacements_percent_of_harmonic": 16, "four_phonon_percent_of_heat_carrying_phonons_scattering": 17, "tunnelling_percent_of_conductivity": 5}, "structure": {"cell": {"a": 7.896, "b": 5.691, "c": 7.679, "beta": 96.35}, "sites": [["Cu", "4c", 0.25, 0.25, 0], ["Se", "4e", 0, 0.0754, 0.25], ["O", "8f", 0.0242, 0.2397, 0.0768], ["O", "8f", 0.1766, 0.0816, 0.787]], "relaxed_in": "r²SCAN", "starting_structure": "a calculated one from the Alexandria database"}, "ground_state": {"method": "r²SCAN", "program": "dft", "energy_above_hull_meV_per_atom": 7, "magnetic_order": "ferromagnetic"}, "notes_on_the_results": {"notes": ["The direction of the lowest principal value lies along b.", "The conductivity would be 22% higher without four-phonon scattering, and unchanged in the relaxation-time approximation.", "Our own correction for the longest sound waves, which phono3py's mesh samples poorly, gives 12% of the conductivity.", "The grains' walls are taken to scatter every phonon. The conductivity in grains includes 0.30 W/(m K) of tunnelling, which was calculated again with the walls' scattering added to the modes' widths. The values by axis within one grain include tunnelling.", "Tunnelling isn't calculated again for the mean values without four-phonon scattering and with one isotope of each element, but is held at 0.29 W/(m K).", "By the fitted force constants, the lowest optical mode at Γ is 103 cm⁻¹, moving the atoms mostly along b, with 54% of its kinetic energy on Se and 46% on O (30% on O2 and 16% on O1); and the lowest mode of the waves that double the cell, at the zone-boundary point q = (1, 0, 0), is 32 cm⁻¹, with 50% of its kinetic energy on O (39% on O2 and 11% on O1) and 47% on Cu. Under 40 cm⁻¹ the fit can be off by tens of cm⁻¹, and can hide a weak instability. A mode can be low because its atoms are heavy, so these shares needn't show which atom is held most loosely.", "A separate calculation of its harmonic spectrum, by frozen waves, found no imaginary mode at its own wavevectors.", "The remaining notes are on the crystal's structure and ground state.", "The crystal lies 7 meV per atom above another structure of this formula, one from the Materials Project in space group Pnma.", "Without a U, the gap in r²SCAN of a compound with moments on an open d shell can be several times too narrow."]}, "run_times": {"this_property": ["Drawing of randomly displaced supercells: 1 s on 4 vCPUs (Intel Xeon).", "r²SCAN single point, 122 runs (spin-polarised): from 5 s (36 atoms, 2×2×2 k-mesh) to 68 s (36 atoms, 36 k-points) on 16 vCPUs, summing to 36 min.", "PBEsol+U single point, 5 runs (12 atoms, spin-polarised): from 9 s (36 k-points, light settings) to 42 s (240 k-points) on 4 vCPUs (Intel Xeon), summing to 87 s.", "PBEsol+U search for the lowest filling of the orbitals, 2 runs (12 atoms, 18 k-points, spin-polarised, light settings): 10 to 47 s each on 4 vCPUs (Intel Xeon).", "PBEsol+U relaxation (12 atoms, 63 k-points, spin-polarised, 7 steps): 13 s on 16 vCPUs (Intel Xeon).", "PBEsol+U single point with band energies, 3 runs (12 atoms, 240 k-points, spin-polarised): from 6 s (bands at 26 k-points) to 27 s (bands at 121 k-points) on 16 vCPUs, summing to 46 s.", "PBEsol+U DFPT permittivity and Born charges with their ground state (12 atoms, 96 k-points, further k-points of its own for the field's response, spin-polarised): 34 s on 16 vCPUs (Intel Xeon).", "phono3py and FourPhonon, phonon Boltzmann transport with three-phonon scattering and randomly sampled four-phonon processes, after a fit of force constants to given forces (12 atoms, 630 three-phonon q-points): 3.9 min on 16 vCPUs (Intel Xeon).", "Together these used 11 vCPU-hours."]}}